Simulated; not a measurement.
{"formula": "Rb8Ni3O8", "space_group": "C2/m", "property": "electric field gradients and quadrupole couplings", "method": {"name": "r²SCAN+U (U = 2.4 eV on Ni)", "program": "our DFT code", "known_error": "In our tests on 74 crystals, none a known magnet or with a U, 83 quadrupole couplings lay typically 10% from the measured ones, but small ones can be far off, and in four salts with nearly degenerate d orbitals Fe's Mössbauer splittings were mostly 1.6 to 3 times too large."}, "notes": ["The gradients are for atoms at rest. Vzz is the tensor's principal value of largest size. A coupling is the size of eQVzz/h, for the isotope's tabulated quadrupole moment Q (Stone, IAEA, INDC(NDS)-0833, 2021). A site's number counts its element's sites in the structure's order.", "The gradients are those of the magnetic state, whose order, uneven filling of the orbitals or slight distortion can give a site a gradient or an asymmetry that the structure's symmetry forbids. Where it makes a site's atoms differ, the largest is given. An NQR line leaves out the hyperfine field of that order, which would split it.", "The remaining notes are on the crystal's structure and ground state.", "In our tests on oxides, the gap in r²SCAN with a U missed measured ones by 0.5 eV on average, and was about as often too wide as too narrow.", "r²SCAN+U can choose the wrong magnetic order, or give one to a crystal that really has none."], "caution": "Some of these results are doubtful; see the notes after them.", "values": {"sites": {"Rb1": {"Vzz_1e21_V_per_m2": -7.19, "asymmetry": 0.69, "Vzz_axis": "along b (towards a neighbouring O)", "isotope": "87Rb", "quadrupole_coupling_size_MHz": 23.2, "highest_NQR_line_MHz": 12.5}, "Rb2": {"Vzz_1e21_V_per_m2": 8.25, "asymmetry": 0.22, "Vzz_axis": "at 39° to its shortest bond (to O)", "isotope": "87Rb", "quadrupole_coupling_size_MHz": 26.6, "highest_NQR_line_MHz": 13.4}, "Rb3": {"Vzz_1e21_V_per_m2": 7.75, "asymmetry": 0.39, "Vzz_axis": "at 54° to its shortest bond (to O)", "isotope": "87Rb", "quadrupole_coupling_size_MHz": 25.0, "highest_NQR_line_MHz": 12.8}, "Rb4": {"Vzz_1e21_V_per_m2": 4.69, "asymmetry": 0.23, "Vzz_axis": "along c", "isotope": "87Rb", "quadrupole_coupling_size_MHz": 15.1, "highest_NQR_line_MHz": 7.64}, "Ni1": {"Vzz_1e21_V_per_m2": 0.63, "asymmetry": 0.17, "isotope": "61Ni", "quadrupole_coupling_size_MHz": 2.49, "highest_NQR_line_MHz": 1.25}, "Ni2": {"Vzz_1e21_V_per_m2": -10.2, "asymmetry": 0.95, "isotope": "61Ni", "quadrupole_coupling_size_MHz": 40.0, "highest_NQR_line_MHz": 22.9}, "O1": {"Vzz_1e21_V_per_m2": -0.42, "asymmetry": 0.09, "isotope": "17O", "quadrupole_coupling_size_MHz": 0.259, "highest_NQR_line_MHz": 0.078}, "O2": {"Vzz_1e21_V_per_m2": 3.49, "asymmetry": 0.64, "isotope": "17O", "quadrupole_coupling_size_MHz": 2.16, "highest_NQR_line_MHz": 0.607}, "O3": {"Vzz_1e21_V_per_m2": -3.07, "asymmetry": 0.71, "isotope": "17O", "quadrupole_coupling_size_MHz": 1.9, "highest_NQR_line_MHz": 0.528}, "O4": {"Vzz_1e21_V_per_m2": 5.86, "asymmetry": 0.88, "isotope": "17O", "quadrupole_coupling_size_MHz": 3.63, "highest_NQR_line_MHz": 0.978}}}, "structure": {"cell": {"a": 19.955, "b": 5.694, "c": 8.078, "beta": 107.04}, "sites": [["Rb", "4i", 0.1058, 0, 0.4576], ["Rb", "4i", 0.1687, 0, 0.9644], ["Rb", "4i", 0.304, 0, 0.7011], ["Rb", "4i", 0.4751, 0, 0.2595], ["Ni", "2a", 0, 0, 0], ["Ni", "4i", 0.3114, 0, 0.2922], ["O", "4i", 0.0191, 0, 0.8099], ["O", "4i", 0.2299, 0, 0.334], ["O", "4i", 0.3245, 0, 0.0887], ["O", "4i", 0.3885, 0, 0.4794]], "relaxed_in": "r²SCAN+U (U = 2.4 eV on Ni)", "starting_structure": "a calculated one from the Alexandria database"}, "ground_state": {"method": "r²SCAN+U", "program": "our DFT code", "energy_above_hull_meV_per_atom": 25, "magnetic_order": "antiferromagnetic"}, "notes_on_the_results": {"notes": ["The gradient at Ni1 and Ni2 is less sure than the known error says. In our repeats of gradients over 0.3 × 10²¹ V/m² that passed our other checks, our DFT code's and VASP's sizes differed by over a quarter at 17 of 48 sites of Ni and 12 of 44 of Ir, against 4% of all others.", "Where the asymmetry is near 1, Vzz's sign and axis say little.", "The remaining notes are on the crystal's structure and ground state.", "The electrons with a U may settle in several states, and this is the lowest that a search found in this cell."]}, "run_times": {"this_property": ["Our DFT code, r²SCAN+U single point with electric field gradients (38 atoms, 60 k-points, spin-polarised): 3.7 min on 16 vCPUs (Intel Xeon)."]}}